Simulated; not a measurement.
{"formula": "Tl2NiI2Cl2", "space_group": "Fmmm", "property": "relaxed structure and formation energy", "method": {"name": "r²SCAN+U+rVV10 (U = 2.4 eV on Ni)", "program": "our DFT code", "known_error": "On oxides and halides with a U in our tests, it missed measured formation enthalpies by 0.03 eV per atom and volumes by 2% on average. Its competing phases and elements may have used any of our builds. Put on one zero, their energies agreed within 0.13 meV per atom in nine of ten, but about one magnetic run in fifty ended in another state."}, "notes": ["The values with spin–orbit coupling rest on a further run, with no atom moved and the spins started along c. All the others leave it out. In our tests on six compounds, our DFT code and VASP differed by 0.01 eV per atom on average in the coupling's effect on the formation energy.", "The hull is built from a list of measured and predicted phases of these elements, in the same method. Most of those were relaxed by a learned potential and then loosely by DFT, which in a few left the potential's cell as it was.", "The energies of the metals with a U, and of O₂, F₂ and Cl₂, each have a shift that is fitted to measured formation enthalpies.", "The formation energy is relative to hcp Tl, Ni's fitted energy, solid I₂ and Cl₂'s fitted energy.", "Our list of phases has no other structure of this formula, so none was compared.", "Its gap is called direct or indirect in the zone of the magnetic cell, which is twice as large as the crystal's primitive cell and folds its bands.", "In our tests on five chlorides and bromides, the gap in r²SCAN with a U was up to 1.5 eV too narrow.", "With spin–orbit coupling a gap in r²SCAN+U+rVV10 is usually too narrow, so it needn't be nearer the real one than the gap without.", "r²SCAN+U+rVV10 can choose the wrong magnetic order, or give one to a crystal that really has none."], "caution": "Some of these results are doubtful; see the notes after them.", "values": {"formation_energy_eV_per_atom": -0.692, "energy_above_hull_meV_per_atom": 167, "band_gap_eV": 1.02, "gap_is_direct": true, "least_direct_gap_eV": 1.02, "density_g_per_cm3": 5.67, "volume_Å3_per_atom": 33.14, "magnetic_order": "antiferromagnetic", "kind_of_order_is_decided_in_this_method": true, "net_moment_μB_per_formula_unit": 0.0, "formation_energy_with_spin_orbit_eV_per_atom": -0.638, "band_gap_with_spin_orbit_eV": 0.86, "dimensions_of_bonding": 3, "is_polar": false, "nearest_neighbours_Å": {"Ni–Cl": 2.28, "Ni–I": 2.72, "Tl–Cl": 3.23}, "neighbours": {"Tl": "4 Cl at 3.23 Å and 4 I at 3.60 Å", "Ni": "2 Cl at 2.28 Å (180° apart) and 2 I at 2.72 Å [NiCl₂I₂ square]", "I": "1 Ni at 2.72 Å and 4 Tl at 3.60 Å", "Cl": "1 Ni at 2.28 Å and 4 Tl at 3.23 Å"}, "lowest_mixture_of_other_formulas": [{"formula": "TlI", "space_group": "Cmcm", "share_of_atoms": 0.571, "formation_energy_eV_per_atom": -0.724, "structure_is_from": "the Materials Project"}, {"formula": "NiCl2", "space_group": "R-3m", "share_of_atoms": 0.429, "formation_energy_eV_per_atom": -1.039, "structure_is_from": "the Materials Project"}], "energy_above_that_mixture_meV_per_atom": 167}, "structure": {"cell": {"a": 8.362, "b": 9.547, "c": 11.622}, "sites": [["Tl", "8f", 0.25, 0.25, 0.25], ["Ni", "4a", 0, 0, 0], ["I", "8h", 0, 0.2853, 0], ["Cl", "8i", 0, 0, 0.1964]], "relaxed_in": "r²SCAN+U+rVV10 (U = 2.4 eV on Ni)", "before_relaxation": {"source": "a calculated one from the Alexandria database", "space_group": "Fmmm", "cell": {"a": 9.013, "b": 9.644, "c": 11.442}, "sites": [["Tl", "8f", 0.25, 0.25, 0.25], ["Ni", "4a", 0, 0, 0], ["I", "8h", 0, 0.2642, 0], ["Cl", "8i", 0, 0, 0.1912]]}}, "notes_on_the_results": {"notes": ["A learned potential took the first steps in at least one of the crystal's relaxations, and DFT finished the one that gave this structure. No distortion of lower symmetry was looked for, except any that an order of spins or orbitals brings, so the crystal may be unstable against one.", "Through its 4 I and 4 Cl, Tl shares faces with 2 Tl, edges with 4 Tl and 4 Ni, and corners with 8 Tl. Through its 2 I and 2 Cl, Ni shares edges with 8 Tl.", "Occupations of the d shells' natural orbitals, out of 1 for each spin, with U = 2.4 eV on Ni: Ni, majority 1.00 × 4, 0.99 and minority 1.00 × 3, 0.33, 0.03.", "The electrons with a U may settle in several states, and this is the lowest that a search found in this cell."]}, "run_times": {"relaxation_and_ground_state": ["The learned potential PET-OMat, first guess at the structure, which DFT may not use (7 atoms): 8 s on 4 vCPUs (AMD EPYC).", "Our DFT code, r²SCAN+U+rVV10 single point, 15 runs: from 5 s (7 atoms, 45 k-points, spin-polarised) to 28 s (14 atoms, 36 k-points, spin-polarised, light settings) on 4 vCPUs, summing to 4.5 min.", "Our DFT code, r²SCAN+U+rVV10 single point, 4 runs (14 atoms, 48 k-points, spin-polarised, light settings): 9 to 18 s each on 16 vCPUs (Intel Xeon), summing to 53 s.", "Our DFT code, r²SCAN+U+rVV10 relaxation, 2 runs (7 atoms, 36 k-points): 20 s (7 steps) and 27 s (spin-polarised, 5 steps) on 4 vCPUs (Intel Xeon).", "Our DFT code, r²SCAN+U+rVV10 relaxation, 6 runs: from 6 s (14 atoms, 18 k-points, spin-polarised, 2 steps) to 29 s (14 atoms, 96 k-points, spin-polarised, 2 steps) on 16 vCPUs, summing to 2.0 min.", "Our DFT code, r²SCAN+U+rVV10 search for the lowest filling of the orbitals (14 atoms, 8 k-points, spin-polarised, light settings): 30 s on 4 vCPUs (Intel Xeon).", "Our DFT code, r²SCAN+U+rVV10 search for the lowest filling of the orbitals (14 atoms, 8 k-points, spin-polarised, light settings): 9 s on 16 vCPUs (Intel Xeon).", "Our DFT code, r²SCAN+U+rVV10 single point, 23 runs (spin-polarised): from 5 s (7 atoms, 72 k-points, light settings) to 24 s (14 atoms, 48 k-points, light settings) on 16 vCPUs (Intel Xeon), summing to 4.1 min.", "Our DFT code, r²SCAN+U+rVV10 relaxation, 15 runs (spin-polarised): from 11 s (7 atoms, 192 k-points, 2 steps) to 56 s (14 atoms, 18 k-points, 2 steps) on 16 vCPUs (Intel Xeon), summing to 5.4 min.", "Our DFT code, r²SCAN+U+rVV10 single point with band energies, 3 runs (14 atoms, spin-polarised): from 12 s (96 k-points, bands at 8 k-points) to 42 s (16 k-points, bands at 11 k-points) on 16 vCPUs (Intel Xeon), summing to 92 s.", "Our DFT code, r²SCAN+U+rVV10+SOC single point with band energies, 2 runs (14 atoms, 16 k-points): 3.2 min (bands at 11 k-points) and 6.8 min (with a search for the band edges over many further k-points) on 16 vCPUs (Intel Xeon).", "Together these used 6.8 vCPU-hours."]}}